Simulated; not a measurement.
{"material": "amorphous SiO₂/largely crystalline HfO₂ with an oxide layer of 50% Ac and 50% Sn", "family": "dipole layers between amorphous silica and largely crystalline hafnia", "design": {"dopant": "Ac", "codopant": "Sn", "share": 50}, "added_cations_1e14_per_cm2": {"Ac": 3.63, "Sn": 3.63}, "method": "Learned potentials made this structure. NEP89 quenched the two films, and PET-MAD relaxed them, and then, with every mass set to 25 u, melted the middle of the stack at 5000 K, held it at 3200 K for 4.5 ps, cooled it to 1400 K in 9 ps and then to 100 K, and relaxed it. r²SCAN at 500 eV (PAW, Γ point, dipole correction) then relaxed it for up to 12 steps, towards 0.12 eV/Å. Atoms tagged 0 stayed where the potentials put them, and those tagged 2 moved as one body. The undoped stacks' and crystalline oxides' values were calculated beforehand in the DFT code, with the same PAW files. A threshold shift is the vacuum step of a blank, which is the same stack with a layer of HfO₂, less this stack's.", "check_against_measurements": "This method missed its check: for six elements, differences between mean shifts were 0.32 V off, where 0.25 was allowed and predicting no change gives 0.44. That supports a large change's direction, and not its size. The other quantities are unchecked. No measured shift was compared for Ac. No measured shift was compared for Sn.", "limits": "There is no silicon channel, gate metal or fixed charge, and the layer was put at the interface by hand. The potentials have no explicit long-range electrostatics. PET-MAD's energies favour large dipoles more than r²SCAN's do, so it probably exaggerates differences between layers. The slab's free faces can set its gap. The melt's height is fixed by an assumed volume for each oxide, which the added thickness mostly repeats.", "note": "This is one small glass. Its step scatters from glass to glass by 0.6 to 1.2 V, depending on the layer, so only the mean of many is a prediction. A state's shares are as the DFT code divides it among the atoms, and another division would give other shares.", "zero_of_the_shifts": "The blank only adds HfO₂ to HfO₂, which should shift nothing, yet its vacuum step lies 0.26 ± 0.05 V from that of the stack with no layer, for an unknown cause. So the zero of these shifts is unsure by about that much, and those from the blank were mostly more negative than the measured ones.", "threshold_shift_of_all_cells_V": {"mean": -0.503, "standard_error": 0.077, "cells": 111, "mean_from_the_stack_with_no_layer": -0.244}, "r2SCAN": {"vacuum_step_hafnia_less_silica_eV": -0.606, "slab_gap_eV": 2.684, "highest_filled_state_shares": {"O": 0.94, "Si": 0.0, "Hf": 0.03, "Sn": 0.0, "Ac": 0.03}, "lowest_empty_state_shares": {"O": 0.55, "Si": 0.07, "Hf": 0.0, "Sn": 0.37, "Ac": 0.0}, "threshold_shift_V": -0.421, "largest_force_left_eV_per_angstrom": 0.109, "dopants": {"Ac": {"effective_coordination_number": 6.2, "oxygen_bond_angstrom": 2.577, "share_of_its_oxygens_on_Si": 0.4, "share_of_its_oxygens_on_Hf": 0.75}, "Sn": {"effective_coordination_number": 5.32, "oxygen_bond_angstrom": 2.038, "share_of_its_oxygens_on_Si": 0.6, "share_of_its_oxygens_on_Hf": 0.35}}, "Si_O_Si_bridges": 38, "oxygens_on_one_Si": 20, "O_O_bonds": 0}, "structure_from_the_learned_potentials": {"cell_angstrom": [10.5, 10.5, 30.0], "elements": "O Si O Si O O O O O O Si O Si O O O O Si O Si O O O Si O O Si O O O O Si Si Si O O Si O Si O O O O O O O Si Si Si O Si O Si Si O Si O O O O Si O Si Si O O O O O O Si O O Hf O O O O O O O Hf O O Hf O O Hf Hf Hf Hf O O O O O Hf O O O O O Hf O Hf Hf Hf O Hf O Hf Hf O O O Hf O Hf Hf O O O O Hf O O O O O O Hf O O Hf O O Hf O O Hf Hf O O O O O Sn O O Ac Ac O Sn O O O O O Ac Ac O Sn O O Sn O", "tags": "1000110001011011010110111001100111110001110011100010011110000100000001001121121222111222111222112121122121211221121121122122122221122211211222111111111111111111111111", "positions_angstrom": [[1.349, 3.227, 10.454], [8.499, 0.38, 6.614], [6.005, 5.307, 8.207], [9.253, 5.872, 7.15], [9.726, 2.101, 13.064], [7.028, 3.689, 10.026], [2.183, 1.842, 8.395], [8.112, 10.235, 8.058], [0.698, 2.908, 6.475], [6.35, 0.71, 10.097], [9.8, 2.844, 7.322], [5.598, 4.537, 17.949], [0.995, 1.881, 9.556], [5.594, 0.103, 7.588], [3.197, 4.193, 12.332], [10.156, 9.42, 12.703], [1.512, 9.627, 8.064], [6.648, 0.729, 11.719], [10.091, 1.973, 8.658], [7.966, 7.51, 9.553], [4.457, 4.102, 10.038], [7.318, 10.379, 5.602], [5.033, 2.446, 16.4], [4.413, 4.794, 11.506], [8.908, 8.248, 10.623], [7.854, 5.862, 6.317], [1.434, 7.113, 6.3], [8.307, 7.769, 13.261], [3.24, 8.394, 9.922], [1.994, 0.681, 6.035], [9.397, 4.352, 7.688], [1.131, 0.62, 15.883], [8.745, 8.846, 12.137], [1.818, 3.4, 12.011], [4.17, 6.355, 11.47], [5.326, 0.383, 12.598], [5.011, 2.874, 6.4], [5.503, 6.865, 6.099], [4.252, 7.87, 6.107], [6.623, 8.724, 9.219], [6.244, 9.308, 14.657], [0.788, 0.658, 10.586], [9.069, 6.907, 8.413], [4.816, 9.271, 5.391], [6.84, 6.596, 10.283], [3.794, 8.927, 13.853], [6.135, 3.557, 16.726], [2.5, 8.381, 8.456], [2.096, 2.129, 6.791], [8.59, 2.023, 6.592], [5.209, 9.458, 13.368], [5.71, 4.23, 5.818], [5.738, 3.947, 9.083], [9.701, 3.707, 13.192], [7.035, 2.208, 12.152], [7.16, 3.719, 11.641], [0.684, 4.296, 12.79], [1.685, 7.072, 7.92], [0.053, 6.23, 6.182], [9.991, 10.393, 6.308], [1.025, 9.971, 6.534], [7.67, 2.956, 17.081], [6.66, 10.376, 8.77], [6.28, 5.552, 6.606], [3.852, 8.416, 7.574], [5.303, 1.534, 5.518], [3.381, 3.003, 6.366], [5.571, 2.79, 7.944], [1.128, 8.597, 5.705], [2.071, 1.99, 12.707], [5.718, 0.02, 5.965], [2.946, 6.941, 5.614], [1.225, 9.62, 16.612], [6.499, 0.6, 20.192], [6.392, 9.197, 22.789], [8.523, 4.337, 12.212], [9.528, 7.284, 19.378], [6.389, 3.95, 22.79], [10.242, 6.361, 16.575], [8.142, 3.624, 24.601], [8.142, 8.875, 24.602], [4.64, 5.064, 23.084], [2.818, 10.5, 18.774], [1.146, 10.424, 20.965], [9.676, 5.304, 19.948], [9.89, 9.198, 22.785], [1.148, 1.182, 24.549], [8.14, 10.313, 23.076], [2.882, 8.44, 15.592], [2.768, 4.144, 20.077], [9.473, 2.215, 17.616], [9.894, 1.223, 22.594], [4.642, 1.182, 24.548], [2.888, 3.951, 22.791], [8.337, 0.362, 20.92], [8.045, 5.044, 20.997], [4.642, 10.312, 23.076], [4.605, 4.75, 20.839], [1.139, 3.622, 24.609], [5.76, 7.942, 17.445], [7.798, 6.837, 16.138], [6.391, 6.474, 22.599], [2.89, 7.728, 24.18], [6.838, 8.918, 19.827], [2.89, 2.475, 24.176], [8.701, 5.016, 16.404], [9.891, 2.477, 24.177], [4.16, 10.045, 16.364], [10.132, 1.505, 20.553], [1.136, 8.875, 24.603], [1.141, 5.062, 23.083], [7.731, 7.498, 18.329], [3.799, 2.409, 19.316], [2.893, 1.228, 22.588], [10.159, 0.669, 18.768], [4.228, 6.604, 18.012], [4.637, 3.622, 24.604], [5.528, 7.862, 20.798], [6.181, 9.68, 16.704], [9.894, 3.947, 22.79], [8.134, 1.185, 24.546], [1.085, 5.144, 20.725], [1.147, 6.434, 24.552], [1.14, 10.314, 23.075], [9.556, 3.17, 19.589], [2.895, 6.478, 22.596], [2.889, 9.202, 22.794], [9.89, 6.474, 22.599], [8.143, 6.434, 24.554], [8.194, 5.329, 18.418], [6.412, 4.426, 19.862], [6.389, 1.224, 22.59], [4.642, 8.871, 24.602], [6.392, 7.726, 24.181], [3.894, 7.666, 19.768], [8.122, 9.204, 17.24], [9.891, 7.73, 24.178], [4.686, 10.36, 20.962], [2.87, 5.022, 18.317], [6.389, 2.476, 24.174], [8.143, 5.064, 23.081], [4.641, 6.431, 24.558], [1.453, 7.334, 14.811], [2.548, 7.57, 17.504], [6.195, 6.525, 19.514], [2.177, 1.715, 16.48], [5.099, 7.745, 10.458], [5.737, 8.387, 12.232], [7.819, 10.185, 12.014], [9.789, 8.364, 15.218], [1.065, 8.841, 18.962], [9.448, 4.386, 14.634], [2.898, 0.96, 20.499], [1.534, 2.496, 20.54], [4.087, 6.646, 15.805], [5.872, 4.556, 12.268], [10.38, 3.862, 17.146], [5.837, 0.495, 18.226], [6.217, 6.575, 14.271], [1.629, 5.181, 15.913], [1.306, 0.035, 14.376], [0.59, 0.692, 12.596], [10.111, 1.166, 16.041], [6.62, 4.537, 15.521], [3.873, 1.225, 17.515], [6.702, 2.522, 19.928]]}, "structure_after_r2SCAN": {"cell_angstrom": [10.5, 10.5, 30.0], "elements": "O Si O Si O O O O O O Si O Si O O O O Si O Si O O O Si O O Si O O O O Si Si Si O O Si O Si O O O O O O O Si Si Si O Si O Si Si O Si O O O O Si O Si Si O O O O O O Si O O Hf O O O O O O O Hf O O Hf O O Hf Hf Hf Hf O O O O O Hf O O O O O Hf O Hf Hf Hf O Hf O Hf Hf O O O Hf O Hf Hf O O O O Hf O O O O O O Hf O O Hf O O Hf O O Hf Hf O O O O O Sn O O Ac Ac O Sn O O O O O Ac Ac O Sn O O Sn O", "tags": "1000110001011011010110111001100111110001110011100010011110000100000001001121121222111222111222112121122121211221121121122122122221122211211222111111111111111111111111", "positions_angstrom": [[1.339, 3.177, 10.464], [8.499, 0.38, 6.614], [6.005, 5.307, 8.207], [9.253, 5.872, 7.15], [9.755, 1.992, 12.893], [7.033, 3.646, 9.988], [2.183, 1.842, 8.395], [8.112, 10.235, 8.058], [0.698, 2.908, 6.475], [6.322, 0.705, 10.084], [9.8, 2.844, 7.322], [5.43, 4.418, 17.761], [0.996, 1.845, 9.55], [5.594, 0.103, 7.588], [3.234, 4.096, 12.313], [10.107, 9.364, 12.642], [1.512, 9.627, 8.064], [6.592, 0.72, 11.715], [10.091, 1.973, 8.658], [7.934, 7.52, 9.518], [4.446, 4.108, 10.012], [7.318, 10.379, 5.602], [4.854, 2.361, 16.198], [4.424, 4.757, 11.498], [8.865, 8.298, 10.554], [7.854, 5.862, 6.317], [1.434, 7.113, 6.3], [8.197, 7.734, 13.147], [3.228, 8.349, 9.915], [1.994, 0.681, 6.035], [9.397, 4.352, 7.688], [1.007, 0.489, 15.78], [8.676, 8.838, 12.084], [1.857, 3.294, 12.012], [4.182, 6.321, 11.507], [5.235, 0.396, 12.549], [5.011, 2.874, 6.4], [5.503, 6.865, 6.099], [4.252, 7.87, 6.107], [6.602, 8.71, 9.164], [6.159, 9.293, 14.543], [0.822, 0.579, 10.522], [9.069, 6.907, 8.413], [4.816, 9.271, 5.391], [6.825, 6.581, 10.233], [3.753, 8.767, 13.701], [5.986, 3.443, 16.538], [2.5, 8.381, 8.456], [2.096, 2.129, 6.791], [8.59, 2.023, 6.592], [5.123, 9.441, 13.268], [5.71, 4.23, 5.818], [5.738, 3.947, 9.083], [9.712, 3.585, 13.099], [6.997, 2.195, 12.152], [7.186, 3.681, 11.6], [0.737, 4.168, 12.836], [1.685, 7.072, 7.92], [0.053, 6.23, 6.182], [9.991, 10.393, 6.308], [1.025, 9.971, 6.534], [7.498, 2.797, 16.895], [6.66, 10.376, 8.77], [6.28, 5.552, 6.606], [3.852, 8.416, 7.574], [5.303, 1.534, 5.518], [3.381, 3.003, 6.366], [5.571, 2.79, 7.944], [1.128, 8.597, 5.705], [2.127, 1.856, 12.637], [5.718, 0.02, 5.965], [2.946, 6.941, 5.614], [1.078, 9.499, 16.502], [6.297, 0.506, 20.022], [6.197, 9.1, 22.589], [8.609, 4.248, 12.059], [9.341, 7.128, 19.194], [6.194, 3.854, 22.59], [10.081, 6.251, 16.445], [7.947, 3.528, 24.401], [7.947, 8.779, 24.402], [4.445, 4.968, 22.884], [2.669, 10.39, 18.592], [0.963, 10.31, 20.777], [9.49, 5.129, 19.722], [9.695, 9.102, 22.586], [0.953, 1.085, 24.349], [7.945, 10.217, 22.876], [2.705, 8.358, 15.421], [2.587, 4.031, 19.889], [9.306, 2.072, 17.409], [9.699, 1.127, 22.395], [4.447, 1.085, 24.348], [2.693, 3.855, 22.591], [8.134, 0.24, 20.741], [7.871, 4.922, 20.802], [4.447, 10.216, 22.877], [4.42, 4.647, 20.652], [0.944, 3.526, 24.409], [5.585, 7.815, 17.229], [7.657, 6.741, 16.01], [6.196, 6.378, 22.399], [2.695, 7.632, 23.98], [6.631, 8.833, 19.621], [2.695, 2.379, 23.976], [8.558, 4.912, 16.251], [9.696, 2.381, 23.977], [3.997, 9.964, 16.183], [9.931, 1.354, 20.338], [0.941, 8.779, 24.403], [0.946, 4.966, 22.883], [7.563, 7.379, 18.147], [3.637, 2.312, 19.151], [2.698, 1.132, 22.389], [9.964, 0.524, 18.565], [4.071, 6.475, 17.803], [4.442, 3.526, 24.404], [5.343, 7.756, 20.59], [6.013, 9.591, 16.576], [9.699, 3.851, 22.59], [7.939, 1.089, 24.346], [0.893, 5.022, 20.54], [0.952, 6.338, 24.353], [0.944, 10.218, 22.876], [9.345, 3.008, 19.407], [2.7, 6.382, 22.396], [2.694, 9.106, 22.594], [9.695, 6.377, 22.399], [7.948, 6.337, 24.354], [7.987, 5.176, 18.237], [6.229, 4.314, 19.678], [6.194, 1.128, 22.39], [4.447, 8.775, 24.402], [6.197, 7.629, 23.981], [3.725, 7.549, 19.562], [7.935, 9.116, 17.102], [9.696, 7.634, 23.978], [4.484, 10.268, 20.779], [2.702, 4.9, 18.148], [6.194, 2.38, 23.974], [7.948, 4.967, 22.881], [4.446, 6.335, 24.358], [1.287, 7.282, 14.644], [2.398, 7.435, 17.297], [6.036, 6.418, 19.331], [1.99, 1.628, 16.388], [5.077, 7.69, 10.42], [5.724, 8.452, 12.095], [7.782, 10.202, 12.005], [9.605, 8.3, 15.138], [0.947, 8.628, 18.829], [9.361, 4.198, 14.534], [2.7, 0.862, 20.291], [1.334, 2.378, 20.322], [3.914, 6.506, 15.623], [5.904, 4.535, 12.211], [10.206, 3.75, 17.044], [5.642, 0.422, 18.068], [5.996, 6.545, 14.198], [1.483, 5.082, 15.736], [1.351, -0.094, 14.294], [0.623, 0.571, 12.533], [9.971, 1.012, 15.831], [6.498, 4.443, 15.362], [3.719, 1.134, 17.343], [6.542, 2.416, 19.725]]}, "run_times": ["melt and quench of 2 cells with the learned potential PET-MAD, 64 runs (166 atoms): 2,729 to 7,114 s each on 4 vCPUs (AMD EPYC, Intel Xeon).", "r²SCAN relaxation, 127 runs (166 atoms): 375 to 3,554 s each on 16 vCPUs (AMD EPYC, Intel Xeon).", "HSE06 single point, 3 runs (166 atoms): 745 to 1,917 s each on 16 vCPUs (AMD EPYC, Intel Xeon)."]}